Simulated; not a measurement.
{"formula": "Ce2Zr2O7", "space_group": "Fd-3m", "property": "a calculation that gave no result", "of": {"calculation": "a slab", "settings": {"faces": 3, "most_electrons": 3000, "hybrid_electrons": 1650, "states": true, "thickness": 12, "hybrid": true}, "face": "(1 1 0)", "cut": "1 of 2"}, "method": {"name": "a slab, for the crystal as relaxed in r²SCAN+U (U = 1 eV on Ce)", "program": "dft"}, "notes": ["The remaining notes are on the crystal's structure and ground state.", "In our tests on UO₂, CeO₂ and CeF₃, the gap in r²SCAN+U was about 1 to 3 eV too narrow (against the measured gaps in Chen and Kaltsoyannis, J. Phys. Chem. C 126, 11426, 2022; Lukens et al., Chemical Science, 2023; and Itoh et al., Journal of Luminescence, 2009).", "r²SCAN+U can choose the wrong magnetic order, or give one to a crystal that really has none."], "caution": "The crystal's structure or ground state is in some doubt; see the notes after the results.", "structure": {"origin_choice": 2, "cell": {"a": 10.756}, "sites": [["Ce", "16c", 0, 0, 0], ["Zr", "16d", 0.5, 0.5, 0.5], ["O", "8a", 0.125, 0.125, 0.125], ["O", "48f", 0.4171, 0.125, 0.125]], "relaxed_in": "r²SCAN+U (U = 1 eV on Ce)", "starting_structure": "a calculated one from the Materials Project"}, "ground_state": {"method": "r²SCAN+U", "program": "dft", "energy_above_hull_meV_per_atom": 0, "magnetic_order": "ferromagnetic", "kind_of_order_is_decided_in_this_method": false}, "notes_on_the_results": {"notes": ["The slab of (1 1 0) gave no values. A run needed more time or memory than it was given.", "The remaining notes are on the crystal's structure and ground state.", "The magnetic order is undecided, since the lowest states are too close to rank with confidence.", "An order of the f orbitals shifts atoms by up to 0.01 Å, which is averaged out in the structure that is given."]}, "run_times": {"this_calculation": ["The learned potential PET-OMat, first guess at the structure, which DFT may not use (22 atoms): 7 s on 4 vCPUs (AMD EPYC).", "The learned potential PET-OMat, screening and relaxations of candidate slabs, 5 runs: from 7 s (at most 96 atoms) to 5.2 min (at most 200 atoms, 4 faces) on 16 vCPUs, summing to 12 min.", "r²SCAN+U single point, with its SCF unconverged, 2 runs (66 atoms, 9 k-points, spin-polarised, cell with vacuum): 3.9 to 4.9 h each on 16 vCPUs.", "r²SCAN+U single point, with its SCF unconverged, 6 runs (spin-polarised, cell with vacuum): from 13 min (110 atoms, 6 k-points) to 3.0 h (66 atoms, 64 k-points) on 32 vCPUs, summing to 6.7 h.", "r²SCAN+U single point (66 atoms, 9 k-points, spin-polarised, cell with vacuum): 52 min on 32 vCPUs (Intel Xeon).", "r²SCAN+U single point (22 atoms, 36 k-points, spin-polarised): 93 s on 4 vCPUs (AMD EPYC).", "r²SCAN+U single point, out of memory, 3 runs (spin-polarised, cell with vacuum): from 2 s (66 atoms, 64 k-points) to 15 s (176 atoms, 6 k-points) on 32 vCPUs, summing to 29 s.", "r²SCAN+U single point, out of memory, 2 runs (110 atoms, 6 k-points, spin-polarised, cell with vacuum): 2 s each on 16 vCPUs (AMD EPYC).", "r²SCAN+U single point with band energies (22 atoms, 3×3×3 k-mesh, bands at 1 k-point, spin-polarised): 37 s on 4 vCPUs (AMD EPYC).", "HSE06 single point with band energies (22 atoms, 3×3×3 k-mesh, bands at 2 k-points, spin-polarised): 49 min on 16 vCPUs (AMD EPYC).", "Together these used 399 vCPU-hours."]}}